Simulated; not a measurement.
{"formula": "TlBr", "space_group": "Pm-3m", "property": "the elastic constants, and the bulk, shear and Young's moduli", "method": {"name": "small strains, starting from the crystal as relaxed in r²SCAN+D3", "program": "our DFT code", "run_in": "r²SCAN+D3", "as_run": ["Our DFT code strained the relaxed crystal, in r²SCAN+D3."], "in_general": "The cell is strained slightly along each independent direction, its atoms are relaxed, and the elastic constants are read from the stresses, in the ground state's own method and magnetic order. The moduli are Hill's means for a dense polycrystal at 0 K. They say how a perfect crystal gives at first, and nothing of when it yields or breaks. Our DFT code, VASP or ABINIT gives the forces and stresses, and our own scripts fit the constants to them. Outside our DFT code they also relax the atoms, and they correct VASP's stress for its cutoff."}, "notes": ["Our DFT code strained the relaxed crystal, in r²SCAN+D3."], "structure": {"cell": {"a": 3.962}, "sites": [["Tl", "1a", 0, 0, 0], ["Br", "1b", 0.5, 0.5, 0.5]], "relaxed_in": "r²SCAN+D3", "starting_structure": "a measured one from the Crystallography Open Database"}, "values": {"bulk_modulus_in_GPa": 25, "shear_modulus_in_GPa": 12, "Young's_modulus_in_GPa": 30}, "notes_on_the_results": {"notes": ["Elastic constants in GPa (atoms relaxed under strains of about 1%): C₁₁ = 42.7, C₁₂ = 15.9, C₄₄ = 10.4.", "A polycrystal, by Hill's mean: bulk modulus 24.9 GPa, shear modulus 11.5 GPa, Young's modulus 29.9 GPa, Poisson's ratio 0.30."]}, "run_times": {"this_calculation": ["Our DFT code, r²SCAN+D3 relaxation in a fixed cell for the elastic constants, 2 runs (2 atoms, 250 k-points, 1 step): 2 s each on 4 vCPUs (Intel Xeon)."]}}